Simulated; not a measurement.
{"material": "amorphous Hf₈₂La₁₂Y₆ oxide", "family": "amorphous high-κ oxides", "design": {"base": "Hf", "second": "La", "second_percent": 12, "third": "Y", "third_percent": 6, "fourth": null, "fourth_percent": 0, "nitrogen": 0}, "nominal_atomic_percent": {"Hf": 28.18, "La": 4.12, "O": 65.64, "Y": 2.06}, "method": "One cell of this glass, which learned potentials quenched from the melt and DFT then relaxed. One cell's values scatter about the glass's. Springs kept the hot anions from pairing. So fast a quench leaves more disorder than a real glass has, and the composition may really crystallise or unmix. VASP then calculated the cells in r²SCAN+rVV10 at one k-point, without spin. A cell counts as relaxed if no force is over 0.15 eV/Å. A learned potential proposes how the ions follow a strain or a field, and directions in which it slides are pinned. That can leave one cell's modulus a fifth too high. The moduli are Voigt's averages, an upper bound. Neighbours are counted within 1.32 times the cation's usual distance to its three nearest anions, and their means are over the cations. The mean bond length averages each kind of bond's median. The formation energy is from the elements' crystals and molecules, whose runs had their own cutoff and k-meshes, with no correction. The electrons' responses are plain r²SCAN's. The spectrum is of independent electrons on a finer mesh, with the empty bands raised by HSE06's shift. Tauc's line is fitted where α is 30,000 to 200,000 per cm, and no gap is given where it ends well below the cells' lowest transitions. The index is at 633 nm, from ε∞ in a finite field, with that spectrum's dispersion.", "check_against_measurements": {"summary": "Against measurements on dense films and bulk glasses of oxides and oxynitrides, this method's mean error, and its root-mean-square error in a change, were: density 1% low and 5% (45 cases); Young's modulus 18% low and 21% (29 cases); index 1% high and 3% (34 cases); dielectric constant κ 3% low and 37% (76 cases); Tauc gap 13% low and 23% (31 cases, and 1 with no value). Over amorphous materials of all sorts, they were 1% high and 2% for 50 bond lengths, and 1% high and 13% for 53 coordination numbers. No formation energy or thermal conductivity was compared.", "properties": {"density": {"bar": "met", "least_change_taken_as_resolved": "12%"}, "Young's modulus": {"bar": "missed, with an error in a change of 21% (23% among films), against a bar of 11% and 64% for predicting no change", "least_change_taken_as_resolved": "26%"}, "refractive index": {"bar": "missed, with an error in a change of 4.1% among films, against a bar of 3.5% and 19% for predicting no change", "least_change_taken_as_resolved": "7%"}, "dielectric constant κ": {"bar": "missed, with an error in a change of 37% (45% among films), against a bar of 15% and 90% for predicting no change", "least_change_taken_as_resolved": "57%"}, "Tauc gap": {"bar": "missed, with an error in a change of 23%, against a bar of 9% and 39% for predicting no change", "least_change_taken_as_resolved": "26%"}, "mean bond length": {"bar": "missed, with an error in a change of 2.7% among films, against a bar of 2% and 22% for predicting no change", "least_change_taken_as_resolved": "4%"}, "mean coordination number": {"bar": "missed, with an error in a change of 13% (15% among films), against a bar of 10% and 69% for predicting no change", "least_change_taken_as_resolved": "17%"}}}, "atoms_in_the_cell": {"Hf": 28, "La": 4, "O": 65, "Y": 2}, "density_g_per_cm3": 8.589, "youngs_modulus_gpa": 102.754, "mean_coordination": 6.382, "mean_bond_length_angstrom": 2.167, "formation_energy_ev_per_atom": -3.733, "static_dielectric_constant": 19.404, "refractive_index": 2.053, "tauc_gap_ev": 5.506, "bulk_modulus_gpa": 91.402, "shear_modulus_gpa": 39.14, "electronic_dielectric_constant": 4.096, "hse06_gap_between_levels_at_gamma_ev": 5.373, "failures": [], "structure_from_the_learned_potential": {"cubic_cell_side_angstrom": 11.003, "positions_angstrom": {"Hf": [[4.974, 8.137, 0.083], [7.487, 10.814, 10.225], [0.475, 3.695, 0.507], [6.906, 8.157, 8.276], [3.611, 4.477, 2.003], [3.735, 3.386, 6.639], [5.792, 0.817, 7.11], [2.507, 1.624, 3.121], [1.973, 8.503, 9.318], [0.189, 10.245, 3.794], [8.277, 3.271, 0.881], [6.953, 6.423, 2.575], [2.622, 10.829, 6.692], [10.269, 0.389, 8.682], [6.81, 5.991, 5.896], [3.558, 9.541, 3.32], [1.957, 1.984, 9.031], [4.263, 0.19, 0.11], [5.802, 3.364, 4.227], [1.17, 4.799, 4.447], [5.801, 9.0, 5.349], [0.126, 1.979, 6.082], [1.892, 7.452, 1.487], [10.032, 7.073, 3.648], [8.89, 10.386, 5.948], [2.77, 5.352, 9.851], [10.348, 0.712, 1.072], [8.935, 3.977, 4.01]], "La": [[9.796, 8.213, 0.255], [7.493, 0.09, 2.959], [10.251, 7.461, 7.1], [8.529, 3.387, 8.371]], "O": [[2.015, 3.158, 1.821], [3.594, 0.198, 1.984], [4.586, 10.254, 6.464], [1.154, 8.822, 0.241], [7.904, 6.354, 7.625], [10.0, 8.826, 4.84], [10.093, 2.662, 1.808], [9.678, 4.103, 10.691], [4.228, 4.614, 0.109], [5.6, 9.835, 3.522], [7.874, 8.733, 9.929], [10.973, 7.122, 1.925], [6.199, 6.868, 0.894], [3.849, 8.343, 4.86], [2.454, 4.802, 6.037], [9.298, 1.156, 6.843], [5.468, 7.385, 6.753], [9.755, 10.497, 10.472], [0.06, 7.788, 9.133], [4.216, 2.768, 3.005], [6.662, 10.389, 8.356], [3.805, 8.193, 1.853], [4.92, 2.093, 5.54], [7.41, 2.538, 3.241], [2.768, 0.087, 4.536], [7.156, 3.73, 10.348], [1.562, 8.861, 3.16], [2.379, 6.643, 8.367], [8.231, 1.075, 0.954], [0.592, 10.991, 5.764], [8.485, 7.705, 2.47], [0.503, 1.669, 10.669], [0.861, 0.644, 2.469], [6.31, 7.202, 4.335], [5.074, 4.792, 5.785], [10.976, 2.293, 8.128], [7.667, 8.661, 6.318], [8.55, 1.349, 9.319], [2.241, 8.937, 7.248], [10.555, 4.995, 3.255], [3.616, 9.683, 10.066], [1.393, 3.881, 9.687], [1.406, 2.707, 4.462], [3.936, 1.228, 7.962], [3.07, 7.237, 10.678], [9.462, 0.434, 4.271], [5.38, 7.535, 9.273], [8.108, 4.787, 2.185], [6.358, 2.613, 7.873], [5.427, 4.94, 2.953], [10.245, 3.694, 5.536], [5.968, 9.901, 0.528], [3.334, 1.849, 10.506], [9.888, 10.034, 2.13], [5.922, 1.134, 10.495], [9.779, 9.728, 7.662], [7.419, 3.991, 5.411], [0.464, 6.551, 5.245], [2.486, 5.685, 3.173], [1.644, 5.456, 0.645], [6.966, 10.987, 5.521], [2.058, 2.084, 6.844], [1.386, 0.026, 8.598], [8.567, 5.975, 4.618], [3.712, 4.028, 8.491]], "Y": [[5.23, 3.029, 9.772], [3.268, 6.938, 6.391]]}}, "structure_relaxed_by_dft": {"cubic_cell_side_angstrom": 10.939, "positions_angstrom": {"Hf": [[4.958, 8.081, 0.016], [7.399, 10.731, 10.145], [0.319, 4.075, 0.976], [6.89, 8.002, 8.221], [3.568, 4.539, 2.007], [3.783, 3.25, 6.663], [5.77, 0.781, 7.03], [2.524, 1.629, 3.066], [1.968, 8.491, 9.206], [0.302, 10.277, 3.816], [8.123, 3.176, 0.823], [6.951, 6.377, 2.541], [2.565, 10.803, 6.701], [10.22, 0.477, 8.729], [6.857, 5.89, 5.802], [3.59, 9.476, 3.329], [1.844, 2.143, 9.062], [4.218, 0.185, 0.098], [5.765, 3.327, 4.153], [1.18, 4.716, 4.513], [5.826, 8.927, 5.337], [0.097, 1.987, 6.047], [1.869, 7.607, 1.421], [10.017, 7.08, 3.582], [8.942, 10.335, 5.97], [2.668, 5.33, 9.856], [10.29, 0.73, 1.057], [8.953, 3.847, 3.816]], "La": [[9.688, 8.196, 0.223], [7.554, 0.01, 2.949], [10.256, 7.43, 7.074], [8.447, 3.432, 8.292]], "O": [[1.943, 3.172, 1.819], [3.623, 0.19, 2.002], [4.547, 10.212, 6.364], [1.127, 8.954, 0.183], [7.932, 6.188, 7.56], [9.989, 8.821, 4.772], [9.939, 2.65, 1.956], [9.608, 4.03, 10.72], [4.198, 4.647, 0.086], [5.616, 9.77, 3.513], [7.742, 8.612, 9.902], [10.909, 7.056, 1.814], [6.163, 6.833, 0.88], [3.887, 8.248, 4.833], [2.462, 4.668, 6.074], [9.233, 1.186, 6.873], [5.518, 7.299, 6.696], [9.553, 10.42, 10.422], [0.086, 7.608, 9.147], [4.196, 2.787, 2.892], [6.602, 10.27, 8.272], [3.814, 8.184, 1.813], [4.854, 2.001, 5.401], [7.326, 2.493, 3.097], [2.567, 0.02, 4.464], [7.065, 3.78, 10.233], [1.558, 8.797, 3.137], [2.397, 6.576, 8.285], [8.155, 1.045, 0.932], [0.525, 10.913, 5.833], [8.456, 7.709, 2.426], [0.359, 1.442, 10.437], [0.902, 0.655, 2.369], [6.348, 7.16, 4.307], [5.08, 4.724, 5.769], [10.868, 2.446, 8.083], [7.733, 8.556, 6.308], [8.414, 1.393, 9.268], [2.176, 8.864, 7.165], [10.649, 4.887, 3.014], [3.635, 9.631, 9.918], [1.253, 3.917, 10.024], [1.402, 2.627, 4.44], [3.942, 1.229, 7.869], [3.012, 7.267, 10.575], [9.526, 0.57, 4.317], [5.346, 7.335, 9.184], [8.085, 4.746, 2.101], [6.125, 2.706, 7.72], [5.425, 4.936, 2.931], [10.223, 3.721, 5.414], [5.928, 9.85, 0.51], [3.248, 1.818, 10.482], [9.849, 10.013, 2.17], [5.858, 1.16, 10.415], [9.769, 9.687, 7.706], [7.436, 3.913, 5.265], [0.409, 6.478, 5.191], [2.582, 5.594, 3.394], [1.826, 5.553, 0.888], [6.999, 10.873, 5.495], [2.022, 2.053, 6.818], [1.399, 0.079, 8.508], [8.588, 5.887, 4.443], [3.387, 3.837, 8.548]], "Y": [[5.126, 3.039, 9.718], [3.325, 6.79, 6.316]]}}, "run_times": ["melt and quench on the learned potential PET-MAD-S 1.6 (with VASP's single points, to correct its pressure), 6 runs (99 atoms): 5,638 to 8,341 s each on 4 vCPUs (AMD EPYC).", "r²SCAN+rVV10 relaxation in VASP, 6 runs (99 atoms): 360 to 2,851 s each on 16 vCPUs (AMD EPYC, Intel Xeon).", "r²SCAN response to a field in VASP, 4 runs (99 atoms): 1,597 to 3,383 s each on 16 vCPUs (AMD EPYC, Intel Xeon).", "r²SCAN+rVV10 force constants in VASP, 4 runs (99 atoms): 733 to 2,296 s each on 16 vCPUs (AMD EPYC, Intel Xeon).", "r²SCAN+rVV10 elastic constants in VASP, 6 runs (99 atoms): 1,496 to 3,519 s each on 16 vCPUs (AMD EPYC, Intel Xeon).", "HSE06 levels in VASP, 4 runs (99 atoms): 277 to 337 s each on 16 vCPUs (AMD EPYC, Intel Xeon).", "r²SCAN optical spectrum in VASP, 4 runs (99 atoms): 830 to 1,580 s each on 16 vCPUs (AMD EPYC)."]}